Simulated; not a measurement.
{"property": "core-level binding energies and their shifts (XPS)", "molecule": "GaMe", "molecule_name": "methylgallium", "structure_from": "One conformer of a single free molecule, which r²SCAN+rVV10 in our DFT code relaxed from the learned potential OrbMol's. Some such vapours are largely dimers, and some of these compounds may never have been made.", "definition": "A binding energy is the energy that takes one electron out of that atom's core shell, with the other electrons relaxed and the nuclei held, as in the main line of an X-ray photoelectron spectrum (XPS). It counts from the vacuum level. A shift is this line less the other, so that a positive one is a higher binding energy. Its initial-state part is the change in the depth of the shell's Kohn–Sham level without a hole, and its final-state part is the rest, which is negative where the hole is better screened. Satellites, multiplets and vibrations are left out.", "method": "Plane-wave PAW DFT in VASP 6.6.1, in r²SCAN, HSE06, RPBE and PBEsol, all on that one structure, with a cutoff of 450 eV, real-space projectors, Gaussian smearing of 0.05 eV and a cube 13 Å wide, with the Coulomb kernel cut off. The PAW files are Ga_d, C and H. Each energy is the difference of two self-consistent total energies, with and without the hole (ΔSCF). The hole is spherical and has no spin, and the rest of the core is frozen. The runs have no spin. The electron leaves the molecule. With a hole the bands' fillings are held, with few or no empty bands, so VASP's warnings of too few bands and of their order are expected. The energy is minimised until a step gains under 3 meV, or for at most 40 steps (twice, if those still gain over 30), in PBEsol from the ground state's orbitals, and then in each other functional from the last one's. That aims at the state which grows out of the ground state, though where the hole pulls an empty level down, electrons can drift into it. Charges are Bader's, from critic2, and count the hole's own. They're only a rough guide to a shift, since a hole makes its atom's basin swell, and the border between two atoms of one element moves easily.", "scale": "The calculation gives only differences, so each functional is made to match one measured line of each element, which no shift depends on: Ga 2p3/2 at 1116.4 eV from the Fermi level in gallium (as given by the X-Ray Data Booklet), with HSE06 made to match r²SCAN on GaMe3 gas instead; C 1s at 290.84 eV in CH4 gas (as given by Wang and Chong, 2025). ", "known_errors": "Our lab check was on free molecules. r²SCAN missed 90 measured shifts between two gases or two atoms of one by 0.14 eV on average, or 7% of their mean size (HSE06 by 0.16 eV, RPBE by 0.21 eV and PBEsol by 0.17 eV), and by 0.8 at most, and had the right sign in 86 of the 86 of 0.2 eV or more. That met our own marks. It didn't cover all of this molecule's elements. The scale of Ga is set in a metallic crystal, and carries over to other materials less well. On such scales r²SCAN's binding energies of gases were off from measurements by -0.1 to +0.1 eV for Sn, -1.2 to -0.3 eV for Ti, -1.1 to -0.3 eV for Cr, +0.3 to +0.4 eV for Fe and +0.2 to +0.9 eV for Co (at most 0.3%), and no other element was tested. A distance between such a line and another element's has that error too, and shifts between like compounds should be surer. On the molecules by which we chose the PAW files, r²SCAN's shifts differed on average from those of all-electron PySCF, whose whole core relaxes, by 0.04 eV for Ga (2%; 4 molecules; 0.29 eV in the final-state part alone) and 0.05 eV for C (1%; 10 molecules; 0.03 eV in the final-state part alone). A line also depends on its structure: bonds 0.02 Å shorter moved one molecule's Hf 4f by 0.22 eV.", "second_code": "PySCF repeated the shifts on the same structures, also with a spherical hole that has no spin, but always in the line's own shell, and with the whole core relaxed. Its r²SCAN has all electrons, scalar relativity (X2C), and Dyall's triple-zeta basis, with its core functions on the hole's atom. That missed 84 of our check's measured shifts by 0.14 eV on average, or 7%, where VASP's r²SCAN missed them by 0.13.", "lines": [{"line": "Ga 2p3/2", "atom": "Ga1", "which_is": "Ga bonded to C", "atoms_like_it_with_itself": 1, "bond_lengths_ang": {"C": [2.02]}, "binding_energy_eV": {"r²SCAN": 1124.34, "HSE06": 1124.32, "RPBE": 1124.19, "PBEsol": 1124.29}, "shifts": [{"from": "free GaMe3's Ga bonded to 3 C", "eV": {"r²SCAN": 1.19, "HSE06": 1.16, "RPBE": 1.18, "PBEsol": 1.22}, "initial-state_part_in_r²SCAN_eV": 0.41, "final-state_part_in_r²SCAN_eV": 0.78}], "that_shift_in_PySCF": {"eV": {"r²SCAN": 1.1}}, "in_r²SCAN": {"bader_charge_without_and_with_the_hole_e": [0.5, 1.22]}}, {"line": "C 1s", "atom": "C2", "which_is": "C bonded to 3 H and Ga", "atoms_like_it_with_itself": 1, "bond_lengths_ang": {"H": [1.1, 1.1, 1.1], "Ga": [2.02]}, "binding_energy_eV": {"r²SCAN": 289.28, "HSE06": 289.28, "RPBE": 289.26, "PBEsol": 289.39}, "shifts": [{"from": "free CH4's C bonded to 4 H", "eV": {"r²SCAN": -1.56, "HSE06": -1.56, "RPBE": -1.58, "PBEsol": -1.45}, "initial-state_part_in_r²SCAN_eV": -0.43, "final-state_part_in_r²SCAN_eV": -1.13}], "that_shift_in_PySCF": {"eV": {"r²SCAN": -1.56}}, "in_r²SCAN": {"bader_charge_without_and_with_the_hole_e": [-0.49, -1.25]}}], "agreement_of_the_functionals": {"shifts_whose_sign_they_agree_on": 2, "shifts_whose_sign_they_disagree_on": 0, "their_mean_span": "0.10 eV, or 7% of the shifts' mean size"}, "structure": {"about": "In Å. The atoms with lines are numbered.", "atoms": ["Ga1 0.00 0.00 0.00", "C2 1.94 -0.25 0.48", "H 2.06 -0.55 1.52", "H 2.41 -1.02 -0.14", "H 2.51 0.68 0.34"]}, "run_times": ["a molecule's ground state and core hole in PySCF, in r²SCAN, 2 runs (5 atoms): 50 to 56 s each on 16 vCPUs (AMD EPYC, Intel Xeon)."]}